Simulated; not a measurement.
{"formula": "HgTi2Br6", "space_group": "C2/m", "property": "effective masses", "method": {"name": "r²SCAN+U+rVV10 without spin–orbit coupling or phonons, as the bare bands' conductivity masses, averaged over each edge's carriers at 300 K", "program": "The DFT code and BoltzTraP2 26.3.1"}, "notes": ["A carrier's mass is the harmonic mean over directions.", "The distance to the next band is the least at one k-point, among the states within 0.1 eV of the edge.", "A density-of-states mass is that of one band with both spins which would hold as many carriers.", "The moments are held in their order, which a real crystal may have lost at 300 K. Another order, even of nearly the same energy, can halve or double a heavy mass.", "These masses can depend strongly on the U, and with the same U two codes differed by a quarter in one of our tests. Real carriers in such a crystal may hop as small polarons, which are left out.", "Coordinates of k are in the reciprocal axes of the conventional cell.", "The remaining notes are on the crystal's structure and ground state.", "In our tests on five chlorides and bromides, the gap in r²SCAN with a U was up to 1.5 eV too narrow.", "r²SCAN+U+rVV10 can choose the wrong magnetic order, or give one to a crystal that really has none.", "A U can give moments to a compound with one d electron that really has none, as it does the metal SrVO₃, and VO₂, whose ions really pair.", "With a U, an order of the d orbitals can distort a crystal far more than it really does."], "caution": "Some of these results are doubtful; see the notes after them.", "values": {"electron_mass_mₑ": 4.9, "electron_masses_by_direction_mₑ": {"along b": 3.9, "at 18° from the normal to the bc plane": 4.5, "at 18° from c": 7.6}, "electron_density_of_states_mass_mₑ": 4.6, "effective_density_of_conduction_states_at_300_K_per_cm3": 2.5e+20, "conduction_bottom_at": "zone-boundary point k = (0.5, 0.5, −0.5)", "distance_to_the_next_conduction_band_of_its_spin_eV": 0.04, "distance_to_the_conduction_bottom_of_the_other_spin_eV": 0.59, "hole_mass_mₑ": 1.3, "hole_masses_by_direction_mₑ": {"at 6° from c": 0.71, "at 6° from the normal to the bc plane": 1.8, "along b": 2.4}, "hole_density_of_states_mass_mₑ": 1.0, "effective_density_of_valence_states_at_300_K_per_cm3": 2.6e+19, "valence_top_at": "zone-boundary point k = (0, 1, 0)", "distance_to_the_next_valence_band_of_its_spin_eV": 0.21, "distance_to_the_valence_top_of_the_other_spin_eV": 0.05}, "structure": {"cell": {"a": 6.473, "b": 11.543, "c": 8.537, "beta": 92.31}, "sites": [["Hg", "2a", 0, 0, 0], ["Ti", "4h", 0, 0.3375, 0.5], ["Br", "4i", 0.3617, 0, 0.6764], ["Br", "8j", 0.1737, 0.1775, 0.3248]], "relaxed_in": "r²SCAN+U+rVV10 (U = 1.4 eV on Ti)", "starting_structure": "a calculated one from the Alexandria database"}, "ground_state": {"method": "r²SCAN+U+rVV10", "program": "dft", "energy_above_hull_meV_per_atom": 83, "magnetic_order": "ferromagnetic", "kind_of_order_is_decided_in_this_method": false}, "notes_on_the_results": {"notes": ["HSE06 puts the valence top at zone-boundary point k = (0, 0, 0.5), so the holes' masses may differ from these.", "The remaining notes are on the crystal's structure and ground state.", "The crystal's relaxation began in space group P-31m with 9 atoms in the primitive cell, and didn't keep that symmetry.", "The crystal's strongest bonds, judged by their lengths, formed layers before its relaxation, and now form a three-dimensional network.", "The magnetic order is undecided, since the lowest states are too close to rank with confidence.", "The gap depends on the order: in r²SCAN+U+rVV10 and on the same k-points, another state, with opposed spins and no net moment, has a gap that is 0.07 eV wider."], "on_the_method": {"known_error": "We have no test on magnets or on bands as narrow as its electrons', whose masses depend strongly on the functional and the U, and whose real carriers often hop as small polarons."}}, "run_times": {"this_property": ["r²SCAN+U+rVV10 single point with band energies, 5 runs (9 atoms, 144 k-points, spin-polarised): from 24 s (bands at 259 k-points) to 35 s (bands at 320 k-points) on 16 vCPUs (Intel Xeon), summing to 2.5 min.", "BoltzTraP2, band interpolation and Boltzmann transport (9 atoms, 8 bands, 565 irreducible k-points): 8 s on 4 vCPUs (AMD EPYC).", "Together these used 40 vCPU-minutes."]}}